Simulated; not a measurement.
{"property": "adsorption energy", "adsorbate": "S", "adsorbate_name": "sulfur atom", "adsorbate_formula": "S", "surface": "bare NiAl(110)", "series": ["Adsorption of single atoms on bare NiAl(110), changing the element", "Adsorption of S on bare silicides and aluminides, changing the compound"], "definition": "The energy of the slab with one adsorbate, less those of the relaxed clean slab and the free adsorbate, so that a negative one means binding. It has no zero-point, thermal or spin–orbit term.", "method": "Plane-wave PAW DFT, with a dipole correction and Gaussian smearing of 0.2 eV, extrapolated to none. r²SCAN+rVV10 relaxed the slabs at a cutoff of 570 eV with a shifted 2×2 mesh, and their energies are single points with a Γ-centred 3×3 mesh. rev-vdW-DF2, vdW-DF2 and RPBE each relaxed the lowest structure and its references again, with no search of its own (so a looser form may be lower in it) and with the slab scaled to its own lattice, at 510 eV (570 for vdW-DF2). The free adsorbate is in a box, at Γ with 0.01 eV of smearing. The DFT code's cutoffs are the middle of a smooth edge, and its single points have its search for lower electronic states. The slab's runs have no spin, and that with the adsorbate was tested for a magnetic state.", "slab": "The slab was cut from the bulk crystal, with 4 atomic layers. The lowest 2 are held at the bulk's places. Its cell has 32 Ni and 32 Al, and one adsorbate on one side, which is 1.08 per nm².", "search": "The learned potential PET-MAD with D3 and another learned potential proposed poses from 128 starts and 8 further moves. DFT took a few steps in 3 trials, and went on to relax 2. The search didn't look for reactions with the surface or for sites beneath it, which may lie lower. Starts were put in contact, so a barrier may lie between the gas and a structure here.", "known_errors": "Against 21 measured energies of atoms, CH₃, CO and NO on late transition metals, most at a higher coverage than ours, r²SCAN+rVV10 failed our check. It missed them by 0.55 eV on average (23% of their mean), always binding too strongly, and changes between like cases by 0.14 eV (38%). The other methods' errors in the energies were 20% in rev-vdW-DF2, 8% in vdW-DF2 and 8% in RPBE. For CO and NO alone r²SCAN+rVV10's error was 51%, and it put CO on another site on 4 of 5 metals where it is measured on top. None of those adsorbates had S. Against the RPA on its own structures, on Cu, Ru, Mo and TiN, r²SCAN+rVV10 bound molecules more strongly by 0.42 eV on average (44%, in 38 cases), and atoms and radicals by 0.45 eV (12%, in 17). rev-vdW-DF2 did so by 21% and 13%. In 70 random cases, two searches that were at least as thorough as this one differed by over 0.05 eV in five (by up to 1.2 eV, or about 50%), and in a sixth only one of them found a minimum with the molecule whole. So a lower structure is missed in a few per cent or more. In 25 cases, 1.3 to 2 times the area moved the energy by 0.02 eV on average (1%), and 0.19 at most. On ten metallic faces two more held layers moved CO's and O's energies by 0.06 eV on average (2%), and by 0.13 at most.", "adsorption_energy_eV": {"r²SCAN+rVV10": -5.09, "rev-vdW-DF2": -4.97, "vdW-DF2": -4.08, "RPBE": -4.45}, "in_r²SCAN+rVV10": {"geometry": {"about": "A bond here is a distance within 0.4 Å of the sum of two covalent radii, or 0.3 Å with H.", "binding": "It is bonded to 2 Al and 2 Ni of the surface.", "bonds_to_the_surface": {"adsorbate S to surface Ni": {"ang": [2.25, 2.25], "bond_index_ICOBI": [0.27, 0.27]}, "adsorbate S to surface Al": {"ang": [2.43, 2.43], "bond_index_ICOBI": [0.61, 0.6]}}, "height_of_its_lowest_S_over_the_outermost_Al_and_Ni_ang": 1.5, "largest_move_in_the_slab_but_for_H_ang": {"Ni": 0.21}, "shortest_distance_to_its_periodic_images_ang": 9.9}, "parts_of_the_energy_eV": {"straining_the_slab": 0.2, "joining_the_two_in_those_shapes": -5.29}, "rVV10's_term_within_the_whole_eV": -0.17, "bader_charges_e": {"net_on_the_adsorbate's_atoms": -1.16, "at_its_closest_bonds_before_and_after": {"surface Ni": [-1.8, -1.42], "surface Al": [1.51, 1.75]}}, "work_function_clean_and_covered_eV": [4.87, 4.93], "d_band_centre_of_the_clean_site_from_the_fermi_level_eV": {"Ni": -1.65}, "moments_muB": {"free_adsorbate": 2.0, "clean_slab": 0.0, "slab_with_the_adsorbate": 0.0, "of_which_on_the_adsorbate_by_hirshfeld": 0.0}, "vibrations": {"about": "Harmonic and unscaled. The slab is fixed but for atoms bonded to the adsorbate (unless 6.5 or more times as heavy as their partner), so some modes are partly the slab's. The zero-point change is with all of it fixed. The adsorbed list has only modes with over 12% of their kinetic energy on the adsorbate. Modes against the surface are rough, and those under 100 cm⁻¹ aren't listed.", "rougher_modes_mostly_of_the_slab's_atom_that_also_stretch_the_bond": [{"per_cm": 313, "largest_share_of_one_Al–S_bond's_stretching": 0.39, "share_of_kinetic_energy_on_the_adsorbate": 0.09}], "change_of_zero_point_energy_on_adsorption_eV": 0.04}, "other_relaxed_structures": [{"binding": "It is bonded to 2 Al and 1 Ni of the surface, in a hollow with no atom of the next layer beneath it.", "closest_bonds": ["adsorbate S to surface Ni, 2.23 Å", "adsorbate S to surface Al, 2.31 Å"], "energy_from_the_same_zero_eV": -4.76}], "structure": {"about": "In Å, from the slab's nearest atom, with z along the outward normal.", "cell_ang": [[11.43, 0.0, 0.0], [-5.715, 8.082, 0.0], [0.0, 0.0, 23.0]], "adsorbate": ["S 1.63 0.00 1.55"], "nearest_atoms_of_the_slab": ["Ni 0.00 0.00 0.00", "Ni 3.26 0.00 0.00", "Al 1.62 2.00 0.17", "Al 1.64 -2.00 0.17", "Al 1.63 0.00 -1.92", "Al -1.28 2.05 0.13", "Al 4.54 -2.05 0.13", "Al -1.29 -2.05 0.12", "Al 4.54 2.05 0.12", "Ni 0.21 -2.01 -1.95"]}}, "as_the_other_functionals_relaxed_it": {"rev-vdW-DF2": {"lattice_longer_by_percent": 0.8, "bond_from_its_S_to_Ni_ang": 2.27}, "vdW-DF2": {"lattice_longer_by_percent": 2.8, "bond_from_its_S_to_Ni_ang": 2.35}, "RPBE": {"lattice_longer_by_percent": 2.1, "bond_from_its_S_to_Ni_ang": 2.29}}, "orbital_levels_from_the_vacuum_eV": {"about": "An empty level within 1.2 eV of the vacuum is left out.", "r²SCAN+rVV10": {"free_adsorbate": {"highest_filled": -6.37, "lowest_empty": -5.07}}}, "runs_below": "They are those on the slab with its adsorbate, and any that ran out of memory. The references' had like inputs, and are left out with their warnings. The first steps were stopped after six on purpose, which the DFT code can call a failure.", "run_times": ["relaxations with a learned potential, and not DFT (65 atoms): 5 s on one shared H100.", "search for poses with the learned potential PET-MAD-S 1.6.0 and D3 (65 atoms): 227 s on 16 vCPUs (AMD EPYC).", "r²SCAN+rVV10 first steps from several poses in the DFT code (65 atoms): 507 s on 8 vCPUs (Intel Xeon).", "r²SCAN+rVV10 forces at displaced structures, for vibrations, in the DFT code, 2 runs (65 atoms): 891 to 1,507 s each on 8 vCPUs (AMD EPYC, Intel Xeon).", "r²SCAN+rVV10 single point, 2 runs (65 atoms): 317 to 950 s each on 8 vCPUs (AMD EPYC).", "rev-vdW-DF2 relaxation (65 atoms): 104 s on 8 vCPUs (AMD EPYC).", "rev-vdW-DF2 single point (65 atoms): 60 s on 8 vCPUs (AMD EPYC).", "vdW-DF2 relaxation (65 atoms): 209 s on 8 vCPUs (Intel Xeon).", "vdW-DF2 single point (65 atoms): 94 s on 8 vCPUs (Intel Xeon).", "RPBE relaxation (65 atoms): 125 s on 8 vCPUs (Intel Xeon).", "RPBE single point (65 atoms): 34 s on 8 vCPUs (AMD EPYC)."]}